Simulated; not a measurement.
{"material": "amorphous Be₀.₉Ca₀.₁O₁ on 4H-SiC", "family": "amorphous insulators on GaN and silicon carbide", "design": {"channel": "4H-SiC", "host": "Be", "guest": "Ca", "share": 0.1, "nitrogen": 0}, "what": "one periodic stack of amorphous Be₀.₉Ca₀.₁O₁ and 4H-SiC(0001), with two interfaces", "formula": "Be62Ca7C120H24O81Si120", "method": "Quenched from the melt with the learned potential PET-MAD, and partly relaxed in r²SCAN with the channel's inner planes held. The barriers use this stack's line-up, HSE06 edges for the channel, and dielectric-dependent PBE0 edges for the vibrating glass. The channel is two mirrored halves, whose backs are capped with hydrogen and face each other across a gap.", "check_against_measurements": {"summary": "Barriers for holes were compared with 18 photoemission values from three groups, mostly of simple oxides on GaN. A change of insulator within one group's values was 0.63 eV off, against 1.03 eV for predicting no change, but among the metal oxides alone it was hardly better than predicting no change. Barriers for electrons failed the same check (1.6 eV off, no better than no change), and oxynitrides, the interface's own dipole and the other properties are unchecked.", "properties": {"barrier for holes": {"bar": "missed, with an error in a change of 0.63 eV, where 0.5 was allowed and predicting no change gives 1.03", "least_change_taken_as_resolved": "0.65 eV"}}, "failed": {"barrier for electrons": "an error in a change of 1.63 eV, against a bar of 0.50 and 1.60 for predicting no change"}}, "known_limit": "Against 12 measured cases on GaN and SiC, ten of this method's conduction edges were within about 0.8 eV, as often high as low. MgO's was about 3 eV too low, and that of an oxide of Al and Ti 1.5 eV too high. So a change in the barrier for electrons between insulators was no better than predicting none.", "caveats": ["By our own rule, a cell is partly crystallised if its cations' strongest Bragg peak is over half a perfect crystal's. Glassy ones have 0.15 to 0.4 of it, and some lie between.", "The hybrid's gaps of these glasses can miss those of real films by about 2 eV either way. Silica's is 9.9 eV against a measured 8.9 (Afanas'ev and Stesmans, 2000), and MgO's barriers on GaN are 2.3 eV for holes and 0.1 for electrons, against a measured 1.2 and 2.8 (Supardan and colleagues, 2019)."], "quench_ps": 14.4, "partly_crystallised": false, "strongest_bragg_peak_of_the_cations": 0.139, "barriers_ev": {"electrons": 1.841, "holes": 2.752}, "r2scan_gap_at_one_k_point_ev": 2.555, "largest_force_left_ev_angstrom": 0.1, "structure_from_learned_potential": {"lattice_angstrom": [[9.228, 5.328, 0.0], [-9.228, 5.328, 0.0], [0.0, 0.0, 44.771]], "sites_fractional": [["Si", 0.0001, 0.5065, 0.6107], ["Si", 0.1625, 0.83, 0.6141], ["Si", 0.0027, 0.0053, 0.6118], ["Si", 0.1647, 0.3389, 0.6118], ["Si", 0.3404, 0.6737, 0.6139], ["Si", 0.3296, 0.1678, 0.6112], ["Si", 0.4993, 0.5028, 0.6118], ["Si", 0.6714, 0.8386, 0.6111], ["Si", 0.5064, 0.0027, 0.6125], ["Si", 0.6584, 0.3344, 0.6127], ["Si", 0.8312, 0.6689, 0.6123], ["Si", 0.835, 0.1765, 0.6101], ["C", 0.1705, 0.6699, 0.5986], ["C", 0.3335, 0.9992, 0.6003], ["C", 0.1672, 0.1722, 0.5976], ["C", 0.3337, 0.5043, 0.599], ["C", 0.5035, 0.8374, 0.5977], ["C", 0.496, 0.3343, 0.5976], ["C", 0.6668, 0.6698, 0.5978], ["C", 0.836, 0.0069, 0.5982], ["C", 0.6647, 0.1715, 0.598], ["C", 0.8289, 0.5003, 0.5985], ["C", 0.999, 0.8345, 0.5985], ["C", 0.0007, 0.3398, 0.5968], ["Si", 0.1678, 0.6675, 0.5562], ["Si", 0.3331, 0.9991, 0.5566], ["Si", 0.1669, 0.1679, 0.5556], ["Si", 0.3334, 0.5009, 0.5563], ["Si", 0.5001, 0.8338, 0.5558], ["Si", 0.4993, 0.3334, 0.5556], ["Si", 0.6668, 0.6672, 0.5557], ["Si", 0.8338, 0.0011, 0.5558], ["Si", 0.6658, 0.1676, 0.5557], ["Si", 0.8321, 0.4997, 0.556], ["Si", 0.9997, 0.8331, 0.5562], ["Si", 0.0003, 0.3345, 0.5552], ["C", 0.1667, 0.5, 0.5419], ["C", 0.3333, 0.8333, 0.5419], ["C", 0.1667, 1.0, 0.5419], ["C", 0.3333, 0.3333, 0.5419], ["C", 0.5, 0.6667, 0.5419], ["C", 0.5, 0.1667, 0.5419], ["C", 0.6667, 0.5, 0.5419], ["C", 0.8333, 0.8333, 0.5419], ["C", 0.6667, 1.0, 0.5419], ["C", 0.8333, 0.3333, 0.5419], ["C", 0.0, 0.6667, 0.5419], ["C", 0.0, 0.1667, 0.5419], ["Si", 0.1667, 0.5, 0.4996], ["Si", 0.3333, 0.8333, 0.4996], ["Si", 0.1667, 1.0, 0.4996], ["Si", 0.3333, 0.3333, 0.4996], ["Si", 0.5, 0.6667, 0.4996], ["Si", 0.5, 0.1667, 0.4996], ["Si", 0.6667, 0.5, 0.4996], ["Si", 0.8333, 0.8333, 0.4996], ["Si", 0.6667, 1.0, 0.4996], ["Si", 0.8333, 0.3333, 0.4996], ["Si", 0.0, 0.6667, 0.4996], ["Si", 0.0, 0.1667, 0.4996], ["C", 0.1667, 0.6667, 0.4855], ["C", 0.3333, 0.0, 0.4855], ["C", 0.1667, 0.1667, 0.4855], ["C", 0.3333, 0.5, 0.4855], ["C", 0.5, 0.8333, 0.4855], ["C", 0.5, 0.3333, 0.4855], ["C", 0.6667, 0.6667, 0.4855], ["C", 0.8333, 0.0, 0.4855], ["C", 0.6667, 0.1667, 0.4855], ["C", 0.8333, 0.5, 0.4855], ["C", 0.0, 0.8333, 0.4855], ["C", 0.0, 0.3333, 0.4855], ["Si", 0.1667, 0.6667, 0.4434], ["Si", 0.3333, 0.0, 0.4434], ["Si", 0.1667, 0.1667, 0.4434], ["Si", 0.3333, 0.5, 0.4434], ["Si", 0.5, 0.8333, 0.4434], ["Si", 0.5, 0.3333, 0.4434], ["Si", 0.6667, 0.6667, 0.4434], ["Si", 0.8333, 0.0, 0.4434], ["Si", 0.6667, 0.1667, 0.4434], ["Si", 0.8333, 0.5, 0.4434], ["Si", 0.0, 0.8333, 0.4434], ["Si", 0.0, 0.3333, 0.4434], ["C", 1.0, 0.5, 0.4294], ["C", 0.1667, 0.8333, 0.4294], ["C", 0.0, 0.0, 0.4294], ["C", 0.1667, 0.3333, 0.4294], ["C", 0.3333, 0.6667, 0.4294], ["C", 0.3333, 0.1667, 0.4294], ["C", 0.5, 0.5, 0.4294], ["C", 0.6667, 0.8333, 0.4294], ["C", 0.5, 1.0, 0.4294], ["C", 0.6667, 0.3333, 0.4294], ["C", 0.8333, 0.6667, 0.4294], ["C", 0.8333, 0.1667, 0.4294], ["Si", 1.0, 0.5, 0.3871], ["Si", 0.1667, 0.8333, 0.3871], ["Si", 0.0, 0.0, 0.3871], ["Si", 0.1667, 0.3333, 0.3871], ["Si", 0.3333, 0.6667, 0.3871], ["Si", 0.3333, 0.1667, 0.3871], ["Si", 0.5, 0.5, 0.3871], ["Si", 0.6667, 0.8333, 0.3871], ["Si", 0.5, 1.0, 0.3871], ["Si", 0.6667, 0.3333, 0.3871], ["Si", 0.8333, 0.6667, 0.3871], ["Si", 0.8333, 0.1667, 0.3871], ["C", 0.1667, 0.6667, 0.3731], ["C", 0.3333, 0.0, 0.3731], ["C", 0.1667, 0.1667, 0.3731], ["C", 0.3333, 0.5, 0.3731], ["C", 0.5, 0.8333, 0.3731], ["C", 0.5, 0.3333, 0.3731], ["C", 0.6667, 0.6667, 0.3731], ["C", 0.8333, 0.0, 0.3731], ["C", 0.6667, 0.1667, 0.3731], ["C", 0.8333, 0.5, 0.3731], ["C", 0.0, 0.8333, 0.3731], ["C", 0.0, 0.3333, 0.3731], ["H", 0.1667, 0.6667, 0.3492], ["H", 0.3333, 0.0, 0.3492], ["H", 0.1667, 0.1667, 0.3492], ["H", 0.3333, 0.5, 0.3492], ["H", 0.5, 0.8333, 0.3492], ["H", 0.5, 0.3333, 0.3492], ["H", 0.6667, 0.6667, 0.3492], ["H", 0.8333, 0.0, 0.3492], ["H", 0.6667, 0.1667, 0.3492], ["H", 0.8333, 0.5, 0.3492], ["H", 0.0, 0.8333, 0.3492], ["H", 0.0, 0.3333, 0.3492], ["Si", 0.0032, 0.5022, 0.9996], ["Si", 0.1616, 0.8307, 0.0008], ["Si", 0.9977, 0.9959, 0.0007], ["Si", 0.1633, 0.3334, 0.001], ["Si", 0.333, 0.6766, 0.9962], ["Si", 0.3299, 0.1703, 0.0019], ["Si", 0.5025, 0.5056, 0.0006], ["Si", 0.669, 0.8387, 0.9986], ["Si", 0.4979, 0.0112, 0.9982], ["Si", 0.6691, 0.3393, 0.9996], ["Si", 0.8297, 0.6683, 0.9988], ["Si", 0.8352, 0.1714, 0.0009], ["C", 0.1682, 0.6686, 0.0137], ["C", 0.3287, 0.0013, 0.0139], ["C", 0.1631, 0.167, 0.0146], ["C", 0.3327, 0.5056, 0.0118], ["C", 0.5003, 0.8402, 0.0111], ["C", 0.4998, 0.3359, 0.0144], ["C", 0.6669, 0.6715, 0.0144], ["C", 0.8343, 0.0028, 0.014], ["C", 0.6668, 0.171, 0.0136], ["C", 0.8363, 0.5046, 0.0133], ["C", 0.9967, 0.8308, 0.0147], ["C", 0.0012, 0.3373, 0.015], ["Si", 0.1672, 0.6668, 0.056], ["Si", 0.3327, 0.0001, 0.0562], ["Si", 0.1657, 0.1664, 0.0567], ["Si", 0.3333, 0.5019, 0.0555], ["Si", 0.4998, 0.8343, 0.055], ["Si", 0.5004, 0.3339, 0.0564], ["Si", 0.6671, 0.6678, 0.0562], ["Si", 0.8333, 0.0001, 0.0561], ["Si", 0.6664, 0.1673, 0.056], ["Si", 0.8341, 0.5011, 0.0558], ["Si", 0.9989, 0.8322, 0.0565], ["Si", 0.0002, 0.3342, 0.0566], ["C", 0.1667, 0.5, 0.0702], ["C", 0.3333, 0.8333, 0.0702], ["C", 0.1667, 1.0, 0.0702], ["C", 0.3333, 0.3333, 0.0702], ["C", 0.5, 0.6667, 0.0702], ["C", 0.5, 0.1667, 0.0702], ["C", 0.6667, 0.5, 0.0702], ["C", 0.8333, 0.8333, 0.0702], ["C", 0.6667, 1.0, 0.0702], ["C", 0.8333, 0.3333, 0.0702], ["C", 0.0, 0.6667, 0.0702], ["C", 0.0, 0.1667, 0.0702], ["Si", 0.1667, 0.5, 0.1125], ["Si", 0.3333, 0.8333, 0.1125], ["Si", 0.1667, 1.0, 0.1125], ["Si", 0.3333, 0.3333, 0.1125], ["Si", 0.5, 0.6667, 0.1125], ["Si", 0.5, 0.1667, 0.1125], ["Si", 0.6667, 0.5, 0.1125], ["Si", 0.8333, 0.8333, 0.1125], ["Si", 0.6667, 1.0, 0.1125], ["Si", 0.8333, 0.3333, 0.1125], ["Si", 0.0, 0.6667, 0.1125], ["Si", 0.0, 0.1667, 0.1125], ["C", 0.1667, 0.6667, 0.1266], ["C", 0.3333, 0.0, 0.1266], ["C", 0.1667, 0.1667, 0.1266], ["C", 0.3333, 0.5, 0.1266], ["C", 0.5, 0.8333, 0.1266], ["C", 0.5, 0.3333, 0.1266], ["C", 0.6667, 0.6667, 0.1266], ["C", 0.8333, 0.0, 0.1266], ["C", 0.6667, 0.1667, 0.1266], ["C", 0.8333, 0.5, 0.1266], ["C", 0.0, 0.8333, 0.1266], ["C", 0.0, 0.3333, 0.1266], ["Si", 0.1667, 0.6667, 0.1687], ["Si", 0.3333, 0.0, 0.1687], ["Si", 0.1667, 0.1667, 0.1687], ["Si", 0.3333, 0.5, 0.1687], ["Si", 0.5, 0.8333, 0.1687], ["Si", 0.5, 0.3333, 0.1687], ["Si", 0.6667, 0.6667, 0.1687], ["Si", 0.8333, 0.0, 0.1687], ["Si", 0.6667, 0.1667, 0.1687], ["Si", 0.8333, 0.5, 0.1687], ["Si", 0.0, 0.8333, 0.1687], ["Si", 0.0, 0.3333, 0.1687], ["C", 1.0, 0.5, 0.1827], ["C", 0.1667, 0.8333, 0.1827], ["C", 0.0, 0.0, 0.1827], ["C", 0.1667, 0.3333, 0.1827], ["C", 0.3333, 0.6667, 0.1827], ["C", 0.3333, 0.1667, 0.1827], ["C", 0.5, 0.5, 0.1827], ["C", 0.6667, 0.8333, 0.1827], ["C", 0.5, 1.0, 0.1827], ["C", 0.6667, 0.3333, 0.1827], ["C", 0.8333, 0.6667, 0.1827], ["C", 0.8333, 0.1667, 0.1827], ["Si", 1.0, 0.5, 0.225], ["Si", 0.1667, 0.8333, 0.225], ["Si", 0.0, 0.0, 0.225], ["Si", 0.1667, 0.3333, 0.225], ["Si", 0.3333, 0.6667, 0.225], ["Si", 0.3333, 0.1667, 0.225], ["Si", 0.5, 0.5, 0.225], ["Si", 0.6667, 0.8333, 0.225], ["Si", 0.5, 1.0, 0.225], ["Si", 0.6667, 0.3333, 0.225], ["Si", 0.8333, 0.6667, 0.225], ["Si", 0.8333, 0.1667, 0.225], ["C", 0.1667, 0.6667, 0.239], ["C", 0.3333, 0.0, 0.239], ["C", 0.1667, 0.1667, 0.239], ["C", 0.3333, 0.5, 0.239], ["C", 0.5, 0.8333, 0.239], ["C", 0.5, 0.3333, 0.239], ["C", 0.6667, 0.6667, 0.239], ["C", 0.8333, 0.0, 0.239], ["C", 0.6667, 0.1667, 0.239], ["C", 0.8333, 0.5, 0.239], ["C", 0.0, 0.8333, 0.239], ["C", 0.0, 0.3333, 0.239], ["H", 0.1667, 0.6667, 0.2629], ["H", 0.3333, 0.0, 0.2629], ["H", 0.1667, 0.1667, 0.2629], ["H", 0.3333, 0.5, 0.2629], ["H", 0.5, 0.8333, 0.2629], ["H", 0.5, 0.3333, 0.2629], ["H", 0.6667, 0.6667, 0.2629], ["H", 0.8333, 0.0, 0.2629], ["H", 0.6667, 0.1667, 0.2629], ["H", 0.8333, 0.5, 0.2629], ["H", 0.0, 0.8333, 0.2629], ["H", 0.0, 0.3333, 0.2629], ["Be", 0.3844, 0.633, 0.7894], ["Be", 0.7955, 0.8336, 0.737], ["Be", 0.9308, 0.4149, 0.7588], ["Be", 0.4376, 0.7574, 0.9295], ["O", 0.5811, 0.9447, 0.85], ["Be", 0.1849, 0.604, 0.8837], ["Be", 0.7936, 0.6983, 0.7913], ["Be", 0.7481, 0.2549, 0.7957], ["Be", 0.5008, 0.52, 0.9295], ["Be", 0.5608, 0.5449, 0.7682], ["Be", 0.0265, 0.6593, 0.6655], ["O", 0.3203, 0.7281, 0.8669], ["O", 0.4444, 0.2128, 0.701], ["O", 0.6875, 0.8483, 0.9624], ["O", 0.095, 0.9153, 0.9142], ["Be", 0.1521, 0.1966, 0.7185], ["O", 0.6252, 0.3319, 0.6502], ["Be", 0.4699, 0.8515, 0.8745], ["Be", 0.0827, 0.7815, 0.8986], ["O", 0.7338, 0.9503, 0.7449], ["Be", 0.9528, 0.5978, 0.8587], ["Be", 0.9797, 0.3585, 0.6596], ["O", 0.4405, 0.009, 0.7968], ["O", 0.068, 0.5528, 0.8523], ["O", 0.1431, 0.0543, 0.6985], ["O", 0.5451, 0.1821, 0.8435], ["Be", 0.9429, 0.3996, 0.8591], ["Be", 0.2158, 0.1815, 0.8655], ["O", 0.0202, 0.7597, 0.866], ["Be", 0.2113, 0.1262, 0.8165], ["Be", 0.3835, 0.2996, 0.719], ["Be", 0.0009, 0.9849, 0.9029], ["Be", 0.2751, 0.8929, 0.7963], ["Be", 0.6606, 0.4985, 0.9512], ["Be", 0.4848, 0.9316, 0.7701], ["Be", 0.4026, 0.1649, 0.8552], ["O", 0.1905, 0.8535, 0.766], ["Be", 0.5586, 0.0494, 0.8277], ["O", 0.1972, 0.46, 0.8882], ["O", 0.0172, 0.3576, 0.6922], ["O", 0.4512, 0.628, 0.917], ["Be", 0.0021, 0.1478, 0.8529], ["O", 0.6683, 0.5382, 0.7926], ["O", 0.0415, 0.5716, 0.7479], ["Be", 0.676, 0.268, 0.8671], ["Be", 0.3174, 0.4846, 0.9079], ["O", 0.67, 0.5553, 0.6941], ["O", 0.3202, 0.1766, 0.9645], ["O", 0.9675, 0.1321, 0.78], ["O", 0.6645, 0.6738, 0.7446], ["Be", 0.8211, 0.8459, 0.9468], ["O", 0.4944, 0.9051, 0.9094], ["O", 0.239, 0.0463, 0.8478], ["Be", 0.5141, 0.8417, 0.6619], ["O", 0.8371, 0.2074, 0.6465], ["O", 0.6079, 0.464, 0.9171], ["O", 0.2699, 0.5818, 0.8137], ["Be", 0.7361, 0.0188, 0.8356], ["Ca", 0.2756, 0.9637, 0.7208], ["O", 0.3679, 0.2346, 0.7996], ["O", 0.8335, 0.8432, 0.6985], ["O", 0.4047, 0.4988, 0.7812], ["O", 0.9625, 0.6649, 0.6966], ["O", 0.1155, 0.6628, 0.9116], ["Be", 0.0829, 0.9014, 0.9477], ["Be", 0.1482, 0.8705, 0.8454], ["O", 0.674, 0.3634, 0.9636], ["Be", 0.2308, 0.6746, 0.8362], ["Be", 0.6227, 0.9652, 0.7202], ["O", 0.1522, 0.3155, 0.9638], ["O", 0.1438, 0.812, 0.9638], ["O", 0.1399, 0.8047, 0.65], ["O", 0.884, 0.4068, 0.7921], ["Be", 0.0557, 0.3043, 0.8905], ["O", 0.8668, 0.2633, 0.744], ["O", 0.0749, 0.1376, 0.8852], ["O", 0.2302, 0.204, 0.7494], ["O", 0.1419, 0.3482, 0.6477], ["Ca", 0.3922, 0.4455, 0.8325], ["O", 0.0207, 0.0162, 0.6473], ["Be", 0.7171, 0.8598, 0.6812], ["O", 0.521, 0.5081, 0.9646], ["Be", 0.9836, 0.9809, 0.7119], ["O", 0.6722, 0.8468, 0.6477], ["O", 0.3416, 0.3605, 0.9211], ["O", 0.4943, 0.7927, 0.7786], ["O", 0.6721, 0.1876, 0.8957], ["Be", 0.6973, 0.115, 0.6657], ["O", 0.5693, 0.8348, 0.695], ["O", 0.3198, 0.6979, 0.959], ["O", 0.9939, 0.964, 0.9644], ["O", 0.6256, 0.2732, 0.7809], ["Be", 0.9125, 0.9902, 0.8039], ["O", 0.9626, 0.2954, 0.9172], ["O", 0.7266, 0.1174, 0.6986], ["O", 0.8167, 0.4302, 0.8658], ["O", 0.3202, 0.1607, 0.6486], ["Be", 0.7335, 0.4469, 0.7784], ["O", 0.0243, 0.5011, 0.9626], ["Be", 0.1497, 0.6658, 0.9467], ["O", 0.8095, 0.6647, 0.9616], ["O", 0.0859, 0.0036, 0.7968], ["O", 0.7182, 0.121, 0.8125], ["Be", 0.4548, 0.3126, 0.905], ["Ca", 0.7573, 0.0527, 0.9223], ["O", 0.8793, 0.0182, 0.8366], ["Be", 0.8787, 0.1164, 0.7514], ["Be", 0.655, 0.504, 0.6611], ["Be", 0.6614, 0.5309, 0.7288], ["Be", 0.3627, 0.3259, 0.7701], ["Be", 0.1592, 0.0698, 0.6649], ["Be", 0.9013, 0.2263, 0.7108], ["Be", 0.061, 0.6888, 0.7708], ["Ca", 0.8217, 0.405, 0.9214], ["Be", 0.4814, 0.1828, 0.7976], ["Be", 0.2665, 0.2798, 0.9492], ["O", 0.9793, 0.1315, 0.7194], ["O", 0.4323, 0.1501, 0.9143], ["Be", 0.5206, 0.0725, 0.9071], ["Be", 0.0767, 0.0866, 0.7668], ["O", 0.9425, 0.7137, 0.7844], ["O", 0.9633, 0.2721, 0.8584], ["O", 0.8548, 0.1927, 0.9652], ["O", 0.8141, 0.6465, 0.6489], ["O", 0.7763, 0.8361, 0.793], ["Be", 0.4219, 0.1271, 0.9477], ["Ca", 0.0596, 0.3499, 0.809], ["O", 0.5008, 0.9866, 0.7377], ["Be", 0.1513, 0.349, 0.6823], ["O", 0.5125, 0.5015, 0.648], ["O", 0.2712, 0.346, 0.7012], ["Ca", 0.4598, 0.5817, 0.6918], ["Ca", 0.636, 0.2366, 0.73], ["Be", 0.9305, 0.5782, 0.726], ["O", 0.98, 0.922, 0.7457], ["O", 0.2027, 0.8003, 0.8228], ["O", 0.8491, 0.9105, 0.9152], ["O", 0.1669, 0.232, 0.8342], ["Be", 0.0441, 0.8736, 0.7739], ["Be", 0.465, 0.2361, 0.6676], ["Be", 0.0028, 0.3154, 0.9501], ["O", 0.7768, 0.486, 0.7411], ["Be", 0.8321, 0.6927, 0.6865], ["O", 0.542, 0.0047, 0.6497], ["O", 0.4884, 0.0435, 0.9629], ["O", 0.4975, 0.4043, 0.7424], ["Be", 0.6589, 0.8412, 0.7729], ["O", 0.997, 0.5095, 0.6478], ["O", 0.375, 0.698, 0.65], ["O", 0.3919, 0.2902, 0.8702]]}, "structure_after_r2scan": {"lattice_angstrom": [[9.228, 5.328, 0.0], [-9.228, 5.328, 0.0], [0.0, 0.0, 44.771]], "sites_fractional": [["Si", 0.9998, 0.5009, 0.6112], ["Si", 0.1605, 0.8245, 0.6144], ["Si", 0.0025, 0.0012, 0.6123], ["Si", 0.165, 0.3343, 0.6117], ["Si", 0.3392, 0.6688, 0.6137], ["Si", 0.3293, 0.1628, 0.6114], ["Si", 0.4979, 0.4981, 0.6115], ["Si", 0.6709, 0.8341, 0.611], ["Si", 0.5056, 0.9976, 0.6127], ["Si", 0.6581, 0.3292, 0.6124], ["Si", 0.8297, 0.6635, 0.6125], ["Si", 0.8347, 0.1716, 0.6101], ["C", 0.1693, 0.6656, 0.5988], ["C", 0.3326, 0.9945, 0.6004], ["C", 0.167, 0.1681, 0.5977], ["C", 0.3328, 0.5003, 0.5987], ["C", 0.5028, 0.8333, 0.5977], ["C", 0.4955, 0.3301, 0.5975], ["C", 0.6661, 0.6657, 0.5978], ["C", 0.8358, 0.0029, 0.5983], ["C", 0.6644, 0.1667, 0.5981], ["C", 0.8294, 0.4963, 0.5987], ["C", 0.9978, 0.8306, 0.5988], ["C", 0.0005, 0.3354, 0.5969], ["Si", 0.1676, 0.6667, 0.5563], ["Si", 0.333, 0.9981, 0.5567], ["Si", 0.1669, 0.1673, 0.5558], ["Si", 0.3332, 0.5002, 0.5562], ["Si", 0.5, 0.8332, 0.5558], ["Si", 0.499, 0.3326, 0.5556], ["Si", 0.6667, 0.6666, 0.5558], ["Si", 0.834, 0.0004, 0.5559], ["Si", 0.6657, 0.1667, 0.5557], ["Si", 0.8322, 0.499, 0.5561], ["Si", 0.9994, 0.8324, 0.5564], ["Si", 0.0003, 0.3339, 0.5553], ["C", 0.1667, 0.5, 0.5419], ["C", 0.3333, 0.8333, 0.5419], ["C", 0.1667, 1.0, 0.5419], ["C", 0.3333, 0.3333, 0.5419], ["C", 0.5, 0.6667, 0.5419], ["C", 0.5, 0.1667, 0.5419], ["C", 0.6667, 0.5, 0.5419], ["C", 0.8333, 0.8333, 0.5419], ["C", 0.6667, 1.0, 0.5419], ["C", 0.8333, 0.3333, 0.5419], ["C", 0.0, 0.6667, 0.5419], ["C", 0.0, 0.1667, 0.5419], ["Si", 0.1667, 0.5, 0.4996], ["Si", 0.3333, 0.8333, 0.4996], ["Si", 0.1667, 1.0, 0.4996], ["Si", 0.3333, 0.3333, 0.4996], ["Si", 0.5, 0.6667, 0.4996], ["Si", 0.5, 0.1667, 0.4996], ["Si", 0.6667, 0.5, 0.4996], ["Si", 0.8333, 0.8333, 0.4996], ["Si", 0.6667, 1.0, 0.4996], ["Si", 0.8333, 0.3333, 0.4996], ["Si", 0.0, 0.6667, 0.4996], ["Si", 0.0, 0.1667, 0.4996], ["C", 0.1667, 0.6667, 0.4855], ["C", 0.3333, 0.0, 0.4855], ["C", 0.1667, 0.1667, 0.4855], ["C", 0.3333, 0.5, 0.4855], ["C", 0.5, 0.8333, 0.4855], ["C", 0.5, 0.3333, 0.4855], ["C", 0.6667, 0.6667, 0.4855], ["C", 0.8333, 0.0, 0.4855], ["C", 0.6667, 0.1667, 0.4855], ["C", 0.8333, 0.5, 0.4855], ["C", 0.0, 0.8333, 0.4855], ["C", 0.0, 0.3333, 0.4855], ["Si", 0.1667, 0.6667, 0.4434], ["Si", 0.3333, 0.0, 0.4434], ["Si", 0.1667, 0.1667, 0.4434], ["Si", 0.3333, 0.5, 0.4434], ["Si", 0.5, 0.8333, 0.4434], ["Si", 0.5, 0.3333, 0.4434], ["Si", 0.6667, 0.6667, 0.4434], ["Si", 0.8333, 0.0, 0.4434], ["Si", 0.6667, 0.1667, 0.4434], ["Si", 0.8333, 0.5, 0.4434], ["Si", 0.0, 0.8333, 0.4434], ["Si", 0.0, 0.3333, 0.4434], ["C", 1.0, 0.5, 0.4294], ["C", 0.1667, 0.8333, 0.4294], ["C", 0.0, 0.0, 0.4294], ["C", 0.1667, 0.3333, 0.4294], ["C", 0.3333, 0.6667, 0.4294], ["C", 0.3333, 0.1667, 0.4294], ["C", 0.5, 0.5, 0.4294], ["C", 0.6667, 0.8333, 0.4294], ["C", 0.5, 1.0, 0.4294], ["C", 0.6667, 0.3333, 0.4294], ["C", 0.8333, 0.6667, 0.4294], ["C", 0.8333, 0.1667, 0.4294], ["Si", 1.0, 0.5, 0.3871], ["Si", 0.1667, 0.8333, 0.3871], ["Si", 0.0, 0.0, 0.3871], ["Si", 0.1667, 0.3333, 0.3871], ["Si", 0.3333, 0.6667, 0.3871], ["Si", 0.3333, 0.1667, 0.3871], ["Si", 0.5, 0.5, 0.3871], ["Si", 0.6667, 0.8333, 0.3871], ["Si", 0.5, 1.0, 0.3871], ["Si", 0.6667, 0.3333, 0.3871], ["Si", 0.8333, 0.6667, 0.3871], ["Si", 0.8333, 0.1667, 0.3871], ["C", 0.1667, 0.6667, 0.3731], ["C", 0.3333, 0.0, 0.3731], ["C", 0.1667, 0.1667, 0.3731], ["C", 0.3333, 0.5, 0.3731], ["C", 0.5, 0.8333, 0.3731], ["C", 0.5, 0.3333, 0.3731], ["C", 0.6667, 0.6667, 0.3731], ["C", 0.8333, 0.0, 0.3731], ["C", 0.6667, 0.1667, 0.3731], ["C", 0.8333, 0.5, 0.3731], ["C", 0.0, 0.8333, 0.3731], ["C", 0.0, 0.3333, 0.3731], ["H", 0.1667, 0.6667, 0.3492], ["H", 0.3333, 0.0, 0.3492], ["H", 0.1667, 0.1667, 0.3492], ["H", 0.3333, 0.5, 0.3492], ["H", 0.5, 0.8333, 0.3492], ["H", 0.5, 0.3333, 0.3492], ["H", 0.6667, 0.6667, 0.3492], ["H", 0.8333, 0.0, 0.3492], ["H", 0.6667, 0.1667, 0.3492], ["H", 0.8333, 0.5, 0.3492], ["H", 0.0, 0.8333, 0.3492], ["H", 0.0, 0.3333, 0.3492], ["Si", 0.0024, 0.5016, 0.9997], ["Si", 0.1626, 0.8287, 0.001], ["Si", 0.0017, 0.9957, 0.0003], ["Si", 0.1638, 0.3298, 0.0012], ["Si", 0.3321, 0.6724, 0.9969], ["Si", 0.3317, 0.1673, 0.0024], ["Si", 0.5024, 0.5013, 0.0006], ["Si", 0.669, 0.8349, 0.9986], ["Si", 0.4988, 0.0071, 0.9986], ["Si", 0.67, 0.3366, 1.0], ["Si", 0.8293, 0.6659, 0.9989], ["Si", 0.8345, 0.1673, 0.0011], ["C", 0.1684, 0.6667, 0.0143], ["C", 0.33, 0.9987, 0.0142], ["C", 0.1653, 0.1656, 0.0151], ["C", 0.3328, 0.5023, 0.0117], ["C", 0.5008, 0.8371, 0.0113], ["C", 0.5007, 0.3334, 0.0146], ["C", 0.666, 0.6683, 0.0144], ["C", 0.8354, 0.9999, 0.0137], ["C", 0.6675, 0.1683, 0.0138], ["C", 0.8356, 0.5028, 0.0136], ["C", 0.9969, 0.829, 0.0146], ["C", 0.0009, 0.3349, 0.0145], ["Si", 0.1672, 0.6665, 0.0561], ["Si", 0.3327, 0.9994, 0.0563], ["Si", 0.1659, 0.166, 0.0568], ["Si", 0.3333, 0.5011, 0.0554], ["Si", 0.5, 0.8339, 0.055], ["Si", 0.5006, 0.3334, 0.0564], ["Si", 0.6669, 0.6672, 0.0561], ["Si", 0.8337, 0.9995, 0.0559], ["Si", 0.6666, 0.1669, 0.056], ["Si", 0.834, 0.501, 0.0559], ["Si", 0.9987, 0.8318, 0.0563], ["Si", 0.0002, 0.3338, 0.0564], ["C", 0.1667, 0.5, 0.0702], ["C", 0.3333, 0.8333, 0.0702], ["C", 0.1667, 1.0, 0.0702], ["C", 0.3333, 0.3333, 0.0702], ["C", 0.5, 0.6667, 0.0702], ["C", 0.5, 0.1667, 0.0702], ["C", 0.6667, 0.5, 0.0702], ["C", 0.8333, 0.8333, 0.0702], ["C", 0.6667, 1.0, 0.0702], ["C", 0.8333, 0.3333, 0.0702], ["C", 0.0, 0.6667, 0.0702], ["C", 0.0, 0.1667, 0.0702], ["Si", 0.1667, 0.5, 0.1125], ["Si", 0.3333, 0.8333, 0.1125], ["Si", 0.1667, 1.0, 0.1125], ["Si", 0.3333, 0.3333, 0.1125], ["Si", 0.5, 0.6667, 0.1125], ["Si", 0.5, 0.1667, 0.1125], ["Si", 0.6667, 0.5, 0.1125], ["Si", 0.8333, 0.8333, 0.1125], ["Si", 0.6667, 1.0, 0.1125], ["Si", 0.8333, 0.3333, 0.1125], ["Si", 0.0, 0.6667, 0.1125], ["Si", 0.0, 0.1667, 0.1125], ["C", 0.1667, 0.6667, 0.1266], ["C", 0.3333, 0.0, 0.1266], ["C", 0.1667, 0.1667, 0.1266], ["C", 0.3333, 0.5, 0.1266], ["C", 0.5, 0.8333, 0.1266], ["C", 0.5, 0.3333, 0.1266], ["C", 0.6667, 0.6667, 0.1266], ["C", 0.8333, 0.0, 0.1266], ["C", 0.6667, 0.1667, 0.1266], ["C", 0.8333, 0.5, 0.1266], ["C", 0.0, 0.8333, 0.1266], ["C", 0.0, 0.3333, 0.1266], ["Si", 0.1667, 0.6667, 0.1687], ["Si", 0.3333, 0.0, 0.1687], ["Si", 0.1667, 0.1667, 0.1687], ["Si", 0.3333, 0.5, 0.1687], ["Si", 0.5, 0.8333, 0.1687], ["Si", 0.5, 0.3333, 0.1687], ["Si", 0.6667, 0.6667, 0.1687], ["Si", 0.8333, 0.0, 0.1687], ["Si", 0.6667, 0.1667, 0.1687], ["Si", 0.8333, 0.5, 0.1687], ["Si", 0.0, 0.8333, 0.1687], ["Si", 0.0, 0.3333, 0.1687], ["C", 1.0, 0.5, 0.1827], ["C", 0.1667, 0.8333, 0.1827], ["C", 0.0, 0.0, 0.1827], ["C", 0.1667, 0.3333, 0.1827], ["C", 0.3333, 0.6667, 0.1827], ["C", 0.3333, 0.1667, 0.1827], ["C", 0.5, 0.5, 0.1827], ["C", 0.6667, 0.8333, 0.1827], ["C", 0.5, 1.0, 0.1827], ["C", 0.6667, 0.3333, 0.1827], ["C", 0.8333, 0.6667, 0.1827], ["C", 0.8333, 0.1667, 0.1827], ["Si", 1.0, 0.5, 0.225], ["Si", 0.1667, 0.8333, 0.225], ["Si", 0.0, 0.0, 0.225], ["Si", 0.1667, 0.3333, 0.225], ["Si", 0.3333, 0.6667, 0.225], ["Si", 0.3333, 0.1667, 0.225], ["Si", 0.5, 0.5, 0.225], ["Si", 0.6667, 0.8333, 0.225], ["Si", 0.5, 1.0, 0.225], ["Si", 0.6667, 0.3333, 0.225], ["Si", 0.8333, 0.6667, 0.225], ["Si", 0.8333, 0.1667, 0.225], ["C", 0.1667, 0.6667, 0.239], ["C", 0.3333, 0.0, 0.239], ["C", 0.1667, 0.1667, 0.239], ["C", 0.3333, 0.5, 0.239], ["C", 0.5, 0.8333, 0.239], ["C", 0.5, 0.3333, 0.239], ["C", 0.6667, 0.6667, 0.239], ["C", 0.8333, 0.0, 0.239], ["C", 0.6667, 0.1667, 0.239], ["C", 0.8333, 0.5, 0.239], ["C", 0.0, 0.8333, 0.239], ["C", 0.0, 0.3333, 0.239], ["H", 0.1667, 0.6667, 0.2629], ["H", 0.3333, 0.0, 0.2629], ["H", 0.1667, 0.1667, 0.2629], ["H", 0.3333, 0.5, 0.2629], ["H", 0.5, 0.8333, 0.2629], ["H", 0.5, 0.3333, 0.2629], ["H", 0.6667, 0.6667, 0.2629], ["H", 0.8333, 0.0, 0.2629], ["H", 0.6667, 0.1667, 0.2629], ["H", 0.8333, 0.5, 0.2629], ["H", 0.0, 0.8333, 0.2629], ["H", 0.0, 0.3333, 0.2629], ["Be", 0.3834, 0.6096, 0.7904], ["Be", 0.7897, 0.8068, 0.7362], ["Be", 0.9384, 0.3801, 0.7608], ["Be", 0.4278, 0.7388, 0.9308], ["O", 0.5815, 0.9171, 0.8516], ["Be", 0.1796, 0.5851, 0.8847], ["Be", 0.7862, 0.6696, 0.7917], ["Be", 0.758, 0.2272, 0.7968], ["Be", 0.4932, 0.5017, 0.9298], ["Be", 0.5462, 0.5197, 0.7666], ["Be", 0.0267, 0.6466, 0.666], ["O", 0.3156, 0.7111, 0.8685], ["O", 0.449, 0.1915, 0.7004], ["O", 0.684, 0.836, 0.9623], ["O", 0.0916, 0.8968, 0.9142], ["Be", 0.1513, 0.1667, 0.7182], ["O", 0.623, 0.3229, 0.6499], ["Be", 0.4662, 0.83, 0.8761], ["Be", 0.0775, 0.7619, 0.899], ["O", 0.7319, 0.9243, 0.7449], ["Be", 0.951, 0.5733, 0.8597], ["Be", 0.9839, 0.3476, 0.6598], ["O", 0.4353, 0.9825, 0.7964], ["O", 0.0679, 0.5319, 0.8529], ["O", 0.1422, 0.0244, 0.6984], ["O", 0.5466, 0.1532, 0.8459], ["Be", 0.9433, 0.3757, 0.8567], ["Be", 0.2163, 0.1563, 0.8648], ["O", 0.0157, 0.7365, 0.8663], ["Be", 0.2124, 0.0954, 0.8163], ["Be", 0.3876, 0.2795, 0.7168], ["Be", 0.9941, 0.9583, 0.9023], ["Be", 0.2696, 0.8635, 0.7961], ["Be", 0.6586, 0.4847, 0.9503], ["Be", 0.486, 0.9074, 0.7709], ["Be", 0.4031, 0.1338, 0.8575], ["O", 0.182, 0.8182, 0.766], ["Be", 0.5589, 0.0225, 0.8296], ["O", 0.1872, 0.4397, 0.8899], ["O", 0.0158, 0.3342, 0.6924], ["O", 0.4432, 0.6102, 0.9183], ["Be", 0.0018, 0.1211, 0.8522], ["O", 0.6508, 0.5107, 0.7926], ["O", 0.0297, 0.5373, 0.7481], ["Be", 0.6782, 0.2434, 0.8695], ["Be", 0.3111, 0.4671, 0.9083], ["O", 0.6608, 0.5337, 0.6936], ["O", 0.3239, 0.17, 0.9649], ["O", 0.9665, 0.1013, 0.7798], ["O", 0.6547, 0.6482, 0.7441], ["Be", 0.7967, 0.8024, 0.9454], ["O", 0.4893, 0.8858, 0.9107], ["O", 0.2416, 0.0192, 0.8481], ["Be", 0.5139, 0.8302, 0.6616], ["O", 0.8376, 0.1997, 0.6466], ["O", 0.6015, 0.4495, 0.9168], ["O", 0.2788, 0.5664, 0.8157], ["Be", 0.7331, 0.9873, 0.8355], ["Ca", 0.2773, 0.9466, 0.7232], ["O", 0.3712, 0.2069, 0.7983], ["O", 0.8283, 0.82, 0.6981], ["O", 0.3901, 0.4671, 0.7802], ["O", 0.9532, 0.6381, 0.6969], ["O", 0.1115, 0.6456, 0.9121], ["Be", 0.0855, 0.8985, 0.9479], ["Be", 0.1457, 0.8438, 0.8458], ["O", 0.6781, 0.3578, 0.9637], ["Be", 0.2317, 0.6534, 0.8373], ["Be", 0.6206, 0.9404, 0.7204], ["O", 0.1514, 0.3012, 0.964], ["O", 0.147, 0.8104, 0.9641], ["O", 0.1349, 0.7957, 0.6505], ["O", 0.9064, 0.3645, 0.7942], ["Be", 0.0557, 0.2786, 0.8895], ["O", 0.8649, 0.2335, 0.7436], ["O", 0.0741, 0.1112, 0.8841], ["O", 0.2253, 0.1696, 0.7492], ["O", 0.1438, 0.342, 0.6478], ["Ca", 0.4312, 0.4146, 0.8293], ["O", 0.0216, 0.0116, 0.6478], ["Be", 0.7149, 0.8434, 0.681], ["O", 0.5207, 0.4975, 0.9646], ["Be", 0.9816, 0.9526, 0.7116], ["O", 0.6716, 0.8408, 0.6477], ["O", 0.3368, 0.3422, 0.9208], ["O", 0.4942, 0.7671, 0.7786], ["O", 0.6725, 0.167, 0.8988], ["Be", 0.6994, 0.0996, 0.6654], ["O", 0.5645, 0.8131, 0.695], ["O", 0.3169, 0.6891, 0.9598], ["O", 0.0122, 0.9757, 0.9642], ["O", 0.6348, 0.2521, 0.782], ["Be", 0.9101, 0.9625, 0.8039], ["O", 0.9605, 0.2502, 0.9169], ["O", 0.7277, 0.0917, 0.6981], ["O", 0.8167, 0.4033, 0.8661], ["O", 0.32, 0.1498, 0.6488], ["Be", 0.7061, 0.4189, 0.7755], ["O", 0.0189, 0.5096, 0.9633], ["Be", 0.1444, 0.6578, 0.9476], ["O", 0.8069, 0.6623, 0.9614], ["O", 0.0853, 0.972, 0.7966], ["O", 0.708, 0.0825, 0.8117], ["Be", 0.453, 0.2955, 0.905], ["Ca", 0.7478, 0.0191, 0.9229], ["O", 0.878, 0.9891, 0.8366], ["Be", 0.8779, 0.0888, 0.7515], ["Be", 0.6483, 0.4898, 0.6603], ["Be", 0.6534, 0.5083, 0.7278], ["Be", 0.3557, 0.2936, 0.7689], ["Be", 0.1591, 0.0486, 0.6647], ["Be", 0.9018, 0.1996, 0.7104], ["Be", 0.0518, 0.6539, 0.7714], ["Ca", 0.8356, 0.3781, 0.9248], ["Be", 0.4832, 0.1535, 0.7964], ["Be", 0.2634, 0.2625, 0.9491], ["O", 0.9799, 0.1048, 0.7189], ["O", 0.4294, 0.133, 0.9147], ["Be", 0.5194, 0.0539, 0.9099], ["Be", 0.0734, 0.054, 0.7667], ["O", 0.9318, 0.6789, 0.7846], ["O", 0.9685, 0.2501, 0.857], ["O", 0.8493, 0.1789, 0.965], ["O", 0.8082, 0.635, 0.649], ["O", 0.7723, 0.8078, 0.7932], ["Be", 0.4183, 0.1137, 0.9482], ["Ca", 0.0901, 0.3354, 0.8098], ["O", 0.502, 0.9648, 0.7384], ["Be", 0.1478, 0.3233, 0.6821], ["O", 0.5092, 0.4937, 0.6477], ["O", 0.2683, 0.3177, 0.7008], ["Ca", 0.4506, 0.5645, 0.6906], ["Ca", 0.6406, 0.2112, 0.7297], ["Be", 0.9214, 0.5484, 0.7263], ["O", 0.9745, 0.8903, 0.7453], ["O", 0.1979, 0.7734, 0.8228], ["O", 0.8414, 0.8785, 0.9149], ["O", 0.1719, 0.2031, 0.8335], ["Be", 0.0366, 0.8394, 0.7739], ["Be", 0.4665, 0.2171, 0.667], ["Be", 0.9986, 0.2562, 0.9489], ["O", 0.7644, 0.4612, 0.7408], ["Be", 0.8257, 0.6701, 0.6861], ["O", 0.5418, 0.996, 0.65], ["O", 0.4904, 0.0357, 0.9631], ["O", 0.491, 0.3772, 0.7422], ["Be", 0.6575, 0.8157, 0.773], ["O", 0.9993, 0.4996, 0.6484], ["O", 0.3729, 0.69, 0.6499], ["O", 0.3928, 0.2651, 0.87]]}, "definitions": "The barrier for holes is the channel's valence edge less the insulator's, and that for electrons is the insulator's conduction edge less the channel's. By our own rule, the glass's valence edge passes over one filled level for every 20 anions, which in oxides usually puts it 0.2 to 0.7 eV under the highest, and with nitrogen can put it further. Its conduction edge passes over up to as many empty levels that are spread over fewer than ten atoms.", "run_times": ["r²SCAN and HSE06 on the channel's crystal (8 atoms): 8 s on 16 vCPUs (Intel Xeon).", "melt, quench and vibrations of the glass with PET-MAD, 6 runs (146 atoms): 3,150 to 4,422 s each on 4 vCPUs (AMD EPYC).", "r²SCAN relaxation of the glass in the DFT code, 6 runs (146 atoms): 110 to 325 s each on 16 vCPUs (Intel Xeon).", "levels of the glass in the DFT code, once with HSE06 and twice with dielectric-dependent PBE0, 6 runs (146 atoms): 280 to 797 s each on 16 vCPUs (Intel Xeon).", "melt and quench of the insulator on the channel with PET-MAD, 10 runs (318 atoms): 688 to 2,479 s each on 16 vCPUs (AMD EPYC, Intel Xeon).", "r²SCAN relaxation of the stack in the DFT code, 10 runs (414 atoms): 169 to 435 s each on 16 vCPUs (Intel Xeon)."]}